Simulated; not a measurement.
{"formula": "GaP", "space_group": "F-43m", "property": "a first look at the mean thermal expansion and, from orthorhombic up, each axis's", "method": {"name": "quasi-harmonic phonons in a learned potential, starting from the crystal as relaxed in r²SCAN", "program": "the learned potential PET-OMAD", "settings": {"potential": "PET-OMAD"}, "run_in": "PET-OMAD", "by_quantity": ["bulk modulus: PET-OMAD, Reuss's bound at 300 K, on a structure that the potential relaxed and DFT didn't", "Grüneisen parameter, linear thermal expansion: PET-OMAD, quasi-harmonic to first order, on a structure that the potential relaxed and DFT didn't, at 300 K", "heat capacity: PET-OMAD, quasi-harmonic to first order, at constant pressure, on a structure that the potential relaxed and DFT didn't, at 300 K", "mean linear thermal expansion: PET-OMAD, quasi-harmonic to first order, on a structure that the potential relaxed and DFT didn't"], "in_general": "The potential, not DFT, relaxes the crystal, whose phonons are calculated with it pulled and pushed. Grüneisen's relation gives the expansion, at the volume of 0 K. A potential's phonons can change erratically with strain. Which axis expands most is often wrong. The potential gives the forces and stresses. Our own scripts relax the crystal and take its compliance and force constants by finite differences, phonopy interpolates those, and the scripts sum over the modes.", "caveats": ["This first-order formula was chosen here over the full quasi-harmonic one because it matched measured expansions better, and this crystal may have been among those compared."]}, "structure": {"cell": {"a": 5.451}, "sites": [["Ga", "4a", 0, 0, 0], ["P", "4c", 0.25, 0.25, 0.25]], "relaxed_in": "r²SCAN", "starting_structure": "a measured one from the Crystallography Open Database"}, "values": {"mean_linear_thermal_expansion_at_300_K_by_a_learned_potential_in_10⁻⁶/K": 5.0, "mean_linear_thermal_expansion_from_300_to_1000_K_by_a_learned_potential_in_10⁻⁶/K": 5.8, "mean_Grüneisen_parameter_at_300_K_by_a_learned_potential": 0.64, "thermal_pressure_coefficient_at_300_K_by_a_learned_potential_in_MPa/K": 1.15, "Reuss_bulk_modulus_at_300_K_by_a_learned_potential_in_GPa": "76.8 (and 78.8 at 0 K without vibrations)", "heat_capacity_at_constant_pressure_at_300_K_by_a_learned_potential_in_J/(K·mol_of_atoms)": 22.0, "thermal_expansion_along_a_at_300_K_by_a_learned_potential_in_10⁻⁶/K": 5.0, "thermal_expansion_along_b_at_300_K_by_a_learned_potential_in_10⁻⁶/K": 5.0, "thermal_expansion_along_c_at_300_K_by_a_learned_potential_in_10⁻⁶/K": 5.0}, "notes_on_the_results": {"notes": ["Thermal expansion, quasi-harmonic to first order, in the learned potential PET-OMAD, which learned PBEsol. The potential itself relaxed the crystal, to 20.12 Å³ per atom, and every value here is for that structure, which DFT didn't relax. The phonons are on a dense mesh, with the crystal pulled and pushed a little. It leaves out electrons, spins, defects, melting and other changes of phase, and any anharmonicity beyond the modes' shift with strain.", "At 300 K the mean linear coefficient is 5.0 × 10⁻⁶/K. The mean coefficient is 0.8 at 100 K, 3.7 at 200 K, 5.5 at 400 K, 5.8 at 500 K, 6.0 at 700 K, 6.1 at 1000 K and 6.2 at 1300 K, and averages 5.8 from 300 to 1000 K. The modes and the stiffness are kept as at 0 K, so a real crystal's coefficient usually rises further when hot.", "At 300 K the coefficient is the mean Grüneisen parameter, 0.64, times the heat capacity, 1.81 J/(K cm³), over three times the bulk modulus, 77.4 GPa by Reuss's bound, all at the volume that zero-point motion gives at 0 K. The first two multiply to the thermal pressure coefficient, by which the pressure rises at fixed volume: 1.15 MPa/K.", "The lowest third of the modes, at 95 cm⁻¹ on average and with 78% of their kinetic energy on Ga, have a Grüneisen parameter of −0.41, and add −1.2 × 10⁻⁶/K to the mean coefficient. For the middle third (261 cm⁻¹, 52% on Ga) those are 1.16 and 3.0, and for the highest (357 cm⁻¹, 80% on P) 1.36 and 3.2.", "Modes with a negative Grüneisen parameter, which stiffen as the crystal swells, take 1.3 × 10⁻⁶/K from the mean coefficient, which is 21% of what the rest adds. They lie at 89 cm⁻¹ on average, with 78% of their kinetic energy on Ga.", "Zero-point motion changes the static crystal's volume by +0.48%, and warming to 300 K by a further +0.20%. That takes the bulk modulus from the static crystal's 78.8 GPa to 76.8. The heat capacity at 300 K is 22.0 J/(K·mol of atoms) at constant volume, and 22.0 at constant pressure."]}, "run_times": {"this_calculation": ["The learned potential PET-OMAD, relaxation (2 atoms): 8 s on 4 vCPUs (AMD EPYC).", "The learned potential PET-OMAD, relaxation, and quasi-harmonic phonons in supercells (2-atom unit cell): 26 s on 4 vCPUs (AMD EPYC).", "Together these used 2.3 vCPU-minutes."]}}